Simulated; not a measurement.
{"material": "amorphous B₀.₉Ti₀.₁O₁.₅₅ on InGaAs₂", "family": "amorphous insulators on silicon, germanium and other cubic channels", "design": {"channel": "InGaAs2", "host": "B", "guest": "Ti", "share": 0.1, "nitrogen": 0}, "what": "one periodic stack of amorphous B₀.₉Ti₀.₁O₁.₅₅ and InGaAs₂(001), with two interfaces", "formula": "Ga24In24Ti7As40B62O119", "method": "A stack is periodic, with two abrupt interfaces on InGaAs₂(001), and has no native oxide, interlayer, hydrogen or fixed charge. Both of the channel's faces end in Ga and In. The insulator has just enough extra anions to take the electrons of the faces' cut bonds. The channel is an unstrained, ordered cell of eight atoms, and not a random alloy. The insulator was melted and quenched between the faces by the learned potential PET-MAD, with every mass set to 25 u, under restraints that keep the channel whole, its back bonds free of anions, the anions apart and the film unpolarised. Then r²SCAN relaxed it for up to about eight steps at one k-point, with the channel's inner planes held, and lined up the two sides by the potentials at their atoms. The insulator's edges are medians over 6 cells of the glass alone, which PET-MAD quenched and r²SCAN relaxed. They are from PBE0 with 1/ε∞ of exact exchange, in one snapshot of PET-MAD's zero-point and 300 K vibrations. The channel's edges are HSE06's at r²SCAN's lattice, with the valence edge raised as spin–orbit coupling raises r²SCAN's. The code is our DFT code, but for the channel's lattice and spin–orbit shift and the glass's ε∞, which are VASP's.", "check_against_measurements": {"summary": "This method failed its check, against internal photoemission from one group on 12 channels and photoemission from seven groups on silicon. Between channels, a change in the insulator's conduction edge over the channel's valence edge was 0.68 eV off (root mean square), where 0.5 was allowed and predicting no change gives 0.70. A change of insulator was 0.69 eV off for electrons, against 0.64, and 0.87 for holes, against 0.92. Without silica, both were about twice as far off as predicting no change. Against internal photoemission, the conduction edges of insulators other than silica lay 0.5 eV too low on silicon, on average, and 0.5 eV too high on germanium. Barriers for holes were 0.7 eV too high on average, and Al₂O₃'s and HfO₂'s on silicon 0.9 to 2.3 eV too high. Nine of the alloy channels weren't compared, SiGe among them. The channel's gap, which the barrier for electrons subtracts, is unchecked, as are the density, the permittivity and the bonds.", "properties": {}}, "caveats": ["The potential feels no long-range field, and it sets where the ions near the interface end up, and so the interface's dipole. Melting eight pairs again in r²SCAN moved their mean barriers by up to 0.7 eV, and the standard errors leave that out.", "A stack has a gap if r²SCAN gives it over 0.3 eV at its one k-point. The others are averaged in, and the mean is unsound if they are the majority.", "By our own rule, a cell is partly crystallised if its cations' strongest Bragg peak is over half a perfect crystal's. Glassy ones have 0.15 to 0.4 of it, and some lie between.", "The hybrid's gaps of these glasses can miss those of real films by about 2 eV either way. Silica's is 9.9 eV against a measured 8.9 (Afanas'ev and Stesmans, 2000)."], "this_stack": {"electron_barrier_ev": 4.157, "hole_barrier_ev": 3.995, "r2scan_gap_at_one_k_point_ev": 1.498}, "mean_of_all_stacks": {"electron_barrier_ev": 3.968, "hole_barrier_ev": 4.183, "percent_with_a_gap": 100.0}, "partly_crystallised": false, "strongest_bragg_peak_of_the_cations": 0.124, "mean_atom_of_the_channel_faces": {"bonds_to_insulator_anions": 2.312, "bonds_to_insulator_cations": 0.062, "bonds_along_the_face": 0.0, "share_with_under_four_bonds": 0.0}, "largest_force_left_ev_angstrom": 0.059, "quench_ps": 14.1, "structure_from_learned_potential": {"lattice_angstrom": [[11.782, 0.0, 0.0], [0.0, 11.782, 0.0], [0.0, 0.0, 35.71]], "sites_fractional": [["Ga", 0.0032, 0.9819, 0.3973], ["In", 0.2208, 0.2249, 0.4076], ["Ga", 0.9904, 0.4824, 0.4133], ["In", 0.2617, 0.7454, 0.4185], ["Ga", 0.4859, 0.9802, 0.4065], ["In", 0.7588, 0.2649, 0.4189], ["Ga", 0.4656, 0.4929, 0.4066], ["In", 0.7674, 0.7757, 0.4116], ["As", 0.1054, 0.3697, 0.3693], ["As", 0.3824, 0.1228, 0.3699], ["As", 0.1265, 0.8547, 0.3655], ["As", 0.3735, 0.6307, 0.3671], ["As", 0.617, 0.3785, 0.3746], ["As", 0.8773, 0.1316, 0.3709], ["As", 0.6186, 0.8732, 0.3683], ["As", 0.8849, 0.6237, 0.3743], ["Ga", 0.993, 0.2472, 0.3284], ["In", 0.2491, 0.997, 0.3282], ["Ga", 0.9986, 0.7439, 0.3285], ["In", 0.2446, 0.4962, 0.329], ["Ga", 0.5027, 0.2515, 0.3309], ["In", 0.7492, 0.0034, 0.3289], ["Ga", 0.4993, 0.7499, 0.3286], ["In", 0.7489, 0.5004, 0.3311], ["As", 0.1151, 0.125, 0.2887], ["As", 0.385, 0.375, 0.2887], ["As", 0.1151, 0.625, 0.2887], ["As", 0.385, 0.875, 0.2887], ["As", 0.6151, 0.125, 0.2887], ["As", 0.885, 0.375, 0.2887], ["As", 0.6151, 0.625, 0.2887], ["As", 0.885, 0.875, 0.2887], ["Ga", 0.0, 0.0, 0.2474], ["In", 0.25, 0.25, 0.2474], ["Ga", 0.0, 0.5, 0.2474], ["In", 0.25, 0.75, 0.2474], ["Ga", 0.5, 0.0, 0.2474], ["In", 0.75, 0.25, 0.2474], ["Ga", 0.5, 0.5, 0.2474], ["In", 0.75, 0.75, 0.2474], ["As", 0.1151, 0.375, 0.2062], ["As", 0.385, 0.125, 0.2062], ["As", 0.1151, 0.875, 0.2062], ["As", 0.385, 0.625, 0.2062], ["As", 0.6151, 0.375, 0.2062], ["As", 0.885, 0.125, 0.2062], ["As", 0.6151, 0.875, 0.2062], ["As", 0.885, 0.625, 0.2062], ["Ga", 0.0, 0.25, 0.165], ["In", 0.25, 0.0, 0.165], ["Ga", 0.0, 0.75, 0.165], ["In", 0.25, 0.5, 0.165], ["Ga", 0.5, 0.25, 0.165], ["In", 0.75, 0.0, 0.165], ["Ga", 0.5, 0.75, 0.165], ["In", 0.75, 0.5, 0.165], ["As", 0.1151, 0.125, 0.1237], ["As", 0.385, 0.375, 0.1237], ["As", 0.1151, 0.625, 0.1237], ["As", 0.385, 0.875, 0.1237], ["As", 0.6151, 0.125, 0.1237], ["As", 0.885, 0.375, 0.1237], ["As", 0.6151, 0.625, 0.1237], ["As", 0.885, 0.875, 0.1237], ["Ga", 0.0025, 0.0016, 0.0861], ["In", 0.2567, 0.2439, 0.0802], ["Ga", 0.0047, 0.4919, 0.0821], ["In", 0.245, 0.7571, 0.0851], ["Ga", 0.4926, 0.008, 0.0795], ["In", 0.7466, 0.2561, 0.0822], ["Ga", 0.5014, 0.4978, 0.0836], ["In", 0.7549, 0.7441, 0.0843], ["As", 0.1285, 0.3797, 0.0384], ["As", 0.3796, 0.1299, 0.0317], ["As", 0.1274, 0.8966, 0.0454], ["As", 0.3715, 0.6224, 0.0474], ["As", 0.6264, 0.394, 0.0415], ["As", 0.895, 0.1273, 0.0466], ["As", 0.6145, 0.865, 0.045], ["As", 0.8919, 0.6231, 0.0422], ["Ga", 0.0241, 0.2309, 0.0057], ["In", 0.2276, 0.9894, 0.9857], ["Ga", 0.0122, 0.7638, 0.012], ["In", 0.2617, 0.5152, 0.9957], ["Ga", 0.4986, 0.2904, 0.999], ["In", 0.7524, 0.0005, 0.0128], ["Ga", 0.4951, 0.7336, 0.0089], ["In", 0.742, 0.5422, 0.9954], ["O", 0.1021, 0.4049, 0.5802], ["B", 0.5593, 0.5992, 0.5371], ["O", 0.5636, 0.6093, 0.9833], ["B", 0.6793, 0.4758, 0.7149], ["O", 0.4626, 0.5391, 0.6147], ["B", 0.2447, 0.9814, 0.6763], ["O", 0.331, 0.6848, 0.6026], ["B", 0.9933, 0.3876, 0.7713], ["O", 0.7777, 0.6091, 0.9383], ["O", 0.8854, 0.9077, 0.4257], ["B", 0.2954, 0.8084, 0.7105], ["B", 0.2794, 0.2329, 0.4996], ["O", 0.4091, 0.8331, 0.981], ["B", 0.5157, 0.5133, 0.9645], ["B", 0.3465, 0.1589, 0.6946], ["O", 0.2918, 0.812, 0.5513], ["O", 0.5262, 0.1969, 0.7766], ["Ti", 0.7057, 0.4654, 0.9102], ["B", 0.7052, 0.2771, 0.8539], ["O", 0.9016, 0.3686, 0.4406], ["O", 0.073, 0.6877, 0.4904], ["Ti", 0.3073, 0.8171, 0.8331], ["O", 0.794, 0.9528, 0.4853], ["B", 0.444, 0.5095, 0.6512], ["O", 0.9135, 0.097, 0.9163], ["O", 0.3965, 0.567, 0.7425], ["O", 0.5818, 0.0642, 0.8246], ["O", 0.6029, 0.6716, 0.5113], ["B", 0.4019, 0.3052, 0.447], ["O", 0.984, 0.8576, 0.6209], ["O", 0.6029, 0.8055, 0.609], ["O", 0.8792, 0.6697, 0.883], ["B", 0.988, 0.5617, 0.8071], ["Ti", 0.3065, 0.9722, 0.8885], ["O", 0.4703, 0.5809, 0.6799], ["O", 0.065, 0.9046, 0.5618], ["B", 0.2181, 0.4006, 0.5877], ["O", 0.4036, 0.8637, 0.8709], ["B", 0.2933, 0.6189, 0.7428], ["B", 0.381, 0.8598, 0.5322], ["B", 0.9583, 0.9156, 0.5482], ["O", 0.9088, 0.4168, 0.915], ["B", 0.1527, 0.7543, 0.9479], ["B", 0.4813, 0.5511, 0.717], ["O", 0.0568, 0.3318, 0.7979], ["B", 0.8589, 0.1774, 0.8181], ["O", 0.6983, 0.6364, 0.5957], ["O", 0.7239, 0.1504, 0.933], ["B", 0.516, 0.2371, 0.5494], ["O", 0.7339, 0.5425, 0.8674], ["O", 0.1506, 0.1036, 0.8928], ["O", 0.109, 0.1351, 0.9718], ["O", 0.5136, 0.2998, 0.4545], ["B", 0.421, 0.9096, 0.4634], ["B", 0.0333, 0.1232, 0.4521], ["B", 0.8636, 0.3942, 0.7211], ["O", 0.7074, 0.5094, 0.6793], ["O", 0.2727, 0.6692, 0.8256], ["O", 0.6463, 0.9393, 0.8766], ["O", 0.9172, 0.0127, 0.5341], ["B", 0.2951, 0.0219, 0.6148], ["O", 0.8264, 0.9748, 0.6022], ["O", 0.3465, 0.8845, 0.7896], ["O", 0.9403, 0.3336, 0.7425], ["O", 0.3591, 0.986, 0.9422], ["B", 0.6274, 0.4139, 0.5661], ["Ti", 0.0474, 0.1727, 0.9241], ["O", 0.9567, 0.3627, 0.5056], ["B", 0.0735, 0.8532, 0.5964], ["B", 0.6825, 0.6847, 0.4842], ["O", 0.8869, 0.8181, 0.5495], ["B", 0.7979, 0.0693, 0.761], ["O", 0.9845, 0.5021, 0.7739], ["B", 0.4219, 0.6209, 0.5911], ["O", 0.1577, 0.5168, 0.5142], ["O", 0.3554, 0.4765, 0.4993], ["O", 0.5789, 0.5041, 0.7308], ["O", 0.226, 0.3251, 0.5124], ["O", 0.8995, 0.859, 0.9919], ["O", 0.8941, 0.4332, 0.6864], ["O", 0.2029, 0.8989, 0.8583], ["Ti", 0.5244, 0.9332, 0.5966], ["B", 0.5741, 0.1733, 0.81], ["B", 0.5802, 0.025, 0.8594], ["O", 0.7971, 0.662, 0.4921], ["B", 0.157, 0.5669, 0.9196], ["O", 0.436, 0.443, 0.9811], ["B", 0.3968, 0.9216, 0.7572], ["B", 0.2065, 0.138, 0.8597], ["B", 0.264, 0.4397, 0.5221], ["O", 0.4708, 0.6428, 0.5574], ["Ti", 0.9193, 0.7057, 0.5172], ["O", 0.5083, 0.0511, 0.8902], ["O", 0.212, 0.0148, 0.641], ["O", 0.6548, 0.7245, 0.4505], ["O", 0.953, 0.0546, 0.4651], ["O", 0.4076, 0.4023, 0.6606], ["O", 0.5927, 0.4882, 0.5392], ["B", 0.2648, 0.7649, 0.5852], ["O", 0.6879, 0.3328, 0.8863], ["O", 0.3751, 0.8586, 0.4939], ["O", 0.1152, 0.6978, 0.9804], ["O", 0.7158, 0.438, 0.5897], ["O", 0.6338, 0.0393, 0.6022], ["O", 0.8883, 0.5623, 0.8264], ["O", 0.3141, 0.0983, 0.8578], ["B", 0.4386, 0.9064, 0.9537], ["O", 0.856, 0.7974, 0.9296], ["O", 0.721, 0.0148, 0.5449], ["O", 0.8146, 0.2401, 0.8463], ["O", 0.9721, 0.1565, 0.8167], ["B", 0.8359, 0.6886, 0.9178], ["O", 0.1705, 0.6835, 0.9176], ["O", 0.5351, 0.2128, 0.5129], ["O", 0.799, 0.0114, 0.733], ["B", 0.8155, 0.4905, 0.6652], ["O", 0.9497, 0.5811, 0.5466], ["O", 0.7872, 0.1309, 0.7916], ["B", 0.8981, 0.944, 0.4646], ["O", 0.4555, 0.0205, 0.7571], ["O", 0.7569, 0.4136, 0.7352], ["O", 0.7999, 0.7853, 0.6252], ["O", 0.2175, 0.4988, 0.9425], ["O", 0.797, 0.9752, 0.9529], ["O", 0.6479, 0.129, 0.9954], ["O", 0.7715, 0.3947, 0.96], ["O", 0.3823, 0.8704, 0.4281], ["O", 0.2906, 0.0579, 0.7008], ["O", 0.4283, 0.1844, 0.5683], ["B", 0.1411, 0.5828, 0.4784], ["O", 0.2511, 0.3534, 0.6207], ["O", 0.2138, 0.5845, 0.7685], ["O", 0.2552, 0.6189, 0.4648], ["O", 0.2915, 0.4421, 0.5615], ["B", 0.7013, 0.7446, 0.6105], ["B", 0.5846, 0.2428, 0.4799], ["B", 0.8075, 0.9948, 0.5204], ["B", 0.3555, 0.555, 0.4717], ["B", 0.4659, 0.1331, 0.7513], ["O", 0.1684, 0.7923, 0.6046], ["B", 0.0244, 0.4153, 0.9042], ["O", 0.468, 0.9141, 0.55], ["O", 0.076, 0.3126, 0.9033], ["O", 0.0413, 0.2361, 0.4619], ["O", 0.5658, 0.4901, 0.9312], ["B", 0.8357, 0.5922, 0.8586], ["O", 0.1078, 0.0861, 0.4248], ["O", 0.4974, 0.9952, 0.4585], ["Ti", 0.0297, 0.4548, 0.5393], ["O", 0.3192, 0.2302, 0.4617], ["O", 0.3919, 0.8545, 0.726], ["O", 0.4235, 0.1922, 0.7211], ["O", 0.448, 0.5729, 0.4502], ["O", 0.3219, 0.2213, 0.6634], ["O", 0.9684, 0.8465, 0.4833], ["B", 0.5674, 0.9575, 0.905], ["O", 0.2947, 0.1369, 0.5197], ["B", 0.6418, 0.1749, 0.9606], ["O", 0.363, 0.3726, 0.419], ["B", 0.7308, 0.011, 0.5834], ["B", 0.1907, 0.6201, 0.8039], ["O", 0.9439, 0.2799, 0.9628], ["O", 0.2299, 0.8713, 0.6867], ["O", 0.1426, 0.8362, 0.4488], ["O", 0.0835, 0.6135, 0.8192], ["O", 0.8388, 0.5291, 0.6305], ["B", 0.3324, 0.1296, 0.5561], ["O", 0.6172, 0.2614, 0.83], ["O", 0.2703, 0.0675, 0.5806], ["O", 0.2611, 0.7009, 0.718], ["B", 0.0622, 0.2301, 0.8156], ["B", 0.8693, 0.874, 0.6159], ["O", 0.6926, 0.2241, 0.4699], ["B", 0.8567, 0.8719, 0.9572], ["O", 0.1622, 0.203, 0.8323], ["O", 0.5577, 0.25, 0.9538], ["B", 0.9651, 0.3222, 0.4706], ["B", 0.069, 0.7946, 0.4723], ["O", 0.0743, 0.5165, 0.8974], ["O", 0.5459, 0.9018, 0.9373], ["O", 0.0805, 0.5221, 0.4514], ["B", 0.752, 0.5377, 0.6048], ["O", 0.3995, 0.9743, 0.6231], ["B", 0.8755, 0.3611, 0.9475], ["B", 0.8117, 0.0767, 0.9327], ["O", 0.168, 0.8684, 0.9458], ["O", 0.582, 0.3087, 0.5697], ["B", 0.33, 0.3266, 0.6472]]}, "structure_after_r2scan": {"lattice_angstrom": [[11.782, 0.0, 0.0], [0.0, 11.782, 0.0], [0.0, 0.0, 35.71]], "sites_fractional": [["Ga", 0.0112, 0.9769, 0.3986], ["In", 0.2283, 0.2232, 0.4085], ["Ga", 0.9994, 0.4797, 0.414], ["In", 0.28, 0.7327, 0.4217], ["Ga", 0.4911, 0.9741, 0.4111], ["In", 0.7682, 0.2611, 0.4191], ["Ga", 0.4741, 0.4808, 0.4079], ["In", 0.778, 0.7768, 0.415], ["As", 0.1101, 0.3656, 0.3694], ["As", 0.3876, 0.1152, 0.3718], ["As", 0.1336, 0.8474, 0.3676], ["As", 0.3827, 0.6229, 0.3683], ["As", 0.6235, 0.3721, 0.3746], ["As", 0.8835, 0.1261, 0.3718], ["As", 0.6232, 0.8692, 0.3711], ["As", 0.8919, 0.6241, 0.3759], ["Ga", 0.9942, 0.246, 0.3287], ["In", 0.2484, 0.9953, 0.3294], ["Ga", 0.0011, 0.746, 0.3291], ["In", 0.2453, 0.4966, 0.3296], ["Ga", 0.5028, 0.2483, 0.3316], ["In", 0.7487, 0.002, 0.33], ["Ga", 0.5016, 0.7501, 0.3295], ["In", 0.752, 0.503, 0.3322], ["As", 0.1151, 0.125, 0.2887], ["As", 0.385, 0.375, 0.2887], ["As", 0.1151, 0.625, 0.2887], ["As", 0.385, 0.875, 0.2887], ["As", 0.6151, 0.125, 0.2887], ["As", 0.885, 0.375, 0.2887], ["As", 0.6151, 0.625, 0.2887], ["As", 0.885, 0.875, 0.2887], ["Ga", 0.0, 0.0, 0.2474], ["In", 0.25, 0.25, 0.2474], ["Ga", 0.0, 0.5, 0.2474], ["In", 0.25, 0.75, 0.2474], ["Ga", 0.5, 0.0, 0.2474], ["In", 0.75, 0.25, 0.2474], ["Ga", 0.5, 0.5, 0.2474], ["In", 0.75, 0.75, 0.2474], ["As", 0.1151, 0.375, 0.2062], ["As", 0.385, 0.125, 0.2062], ["As", 0.1151, 0.875, 0.2062], ["As", 0.385, 0.625, 0.2062], ["As", 0.6151, 0.375, 0.2062], ["As", 0.885, 0.125, 0.2062], ["As", 0.6151, 0.875, 0.2062], ["As", 0.885, 0.625, 0.2062], ["Ga", 0.0, 0.25, 0.165], ["In", 0.25, 0.0, 0.165], ["Ga", 0.0, 0.75, 0.165], ["In", 0.25, 0.5, 0.165], ["Ga", 0.5, 0.25, 0.165], ["In", 0.75, 0.0, 0.165], ["Ga", 0.5, 0.75, 0.165], ["In", 0.75, 0.5, 0.165], ["As", 0.1151, 0.125, 0.1237], ["As", 0.385, 0.375, 0.1237], ["As", 0.1151, 0.625, 0.1237], ["As", 0.385, 0.875, 0.1237], ["As", 0.6151, 0.125, 0.1237], ["As", 0.885, 0.375, 0.1237], ["As", 0.6151, 0.625, 0.1237], ["As", 0.885, 0.875, 0.1237], ["Ga", 0.0002, 0.0037, 0.0847], ["In", 0.2547, 0.245, 0.0803], ["Ga", 0.0021, 0.4958, 0.0818], ["In", 0.2418, 0.7599, 0.0841], ["Ga", 0.4907, 0.0077, 0.0795], ["In", 0.7441, 0.2585, 0.0817], ["Ga", 0.5003, 0.4985, 0.0833], ["In", 0.7519, 0.7468, 0.0836], ["As", 0.1232, 0.3788, 0.0385], ["As", 0.3775, 0.1296, 0.0316], ["As", 0.1211, 0.8954, 0.0423], ["As", 0.367, 0.6197, 0.0475], ["As", 0.6236, 0.3958, 0.04], ["As", 0.8872, 0.1265, 0.045], ["As", 0.607, 0.8637, 0.0441], ["As", 0.8866, 0.6245, 0.0408], ["Ga", 0.0168, 0.2327, 0.0053], ["In", 0.2279, 0.9967, 0.9856], ["Ga", 0.9943, 0.772, 0.0089], ["In", 0.2643, 0.5029, 0.9959], ["Ga", 0.4985, 0.285, 0.9985], ["In", 0.7418, 0.0004, 0.0111], ["Ga", 0.4862, 0.732, 0.0081], ["In", 0.736, 0.5457, 0.9929], ["O", 0.1137, 0.3885, 0.5813], ["B", 0.5773, 0.5875, 0.5403], ["O", 0.5574, 0.6095, 0.982], ["B", 0.6605, 0.4199, 0.7196], ["O", 0.4804, 0.5151, 0.6165], ["B", 0.2524, 0.9551, 0.6782], ["O", 0.3462, 0.6603, 0.6063], ["B", 0.9863, 0.3691, 0.7769], ["O", 0.7741, 0.611, 0.9364], ["O", 0.8995, 0.9054, 0.4298], ["B", 0.2948, 0.7805, 0.7143], ["B", 0.2978, 0.2172, 0.5022], ["O", 0.3937, 0.831, 0.9822], ["B", 0.511, 0.5132, 0.9629], ["B", 0.3526, 0.1344, 0.6953], ["O", 0.3084, 0.7987, 0.5578], ["O", 0.5375, 0.1703, 0.776], ["Ti", 0.6992, 0.4664, 0.9076], ["B", 0.7062, 0.2628, 0.8539], ["O", 0.9096, 0.3659, 0.4411], ["O", 0.0875, 0.6751, 0.4927], ["Ti", 0.2799, 0.8252, 0.8291], ["O", 0.8176, 0.9445, 0.4915], ["B", 0.4566, 0.477, 0.6517], ["O", 0.9073, 0.091, 0.9184], ["O", 0.3739, 0.5137, 0.7413], ["O", 0.588, 0.0302, 0.8218], ["O", 0.6152, 0.6614, 0.5141], ["B", 0.4128, 0.2926, 0.4487], ["O", 0.0006, 0.8238, 0.6313], ["O", 0.6092, 0.7812, 0.6213], ["O", 0.8744, 0.6693, 0.8806], ["B", 0.9672, 0.5592, 0.8037], ["Ti", 0.2494, 0.9407, 0.8928], ["O", 0.4669, 0.5436, 0.6825], ["O", 0.0836, 0.9115, 0.5779], ["B", 0.2295, 0.3819, 0.5887], ["O", 0.3559, 0.8461, 0.874], ["B", 0.2803, 0.5814, 0.7415], ["B", 0.3996, 0.8452, 0.5392], ["B", 0.9851, 0.9121, 0.5588], ["O", 0.9058, 0.4195, 0.9133], ["B", 0.1315, 0.7615, 0.9403], ["B", 0.4657, 0.5005, 0.7185], ["O", 0.0617, 0.328, 0.8028], ["B", 0.8691, 0.1668, 0.8204], ["O", 0.7135, 0.6205, 0.6046], ["O", 0.7217, 0.1577, 0.9322], ["B", 0.5378, 0.2254, 0.551], ["O", 0.7201, 0.5515, 0.8663], ["O", 0.1314, 0.0948, 0.8934], ["O", 0.1042, 0.1387, 0.972], ["O", 0.5252, 0.2896, 0.4554], ["B", 0.4348, 0.9014, 0.4693], ["B", 0.0461, 0.1178, 0.4533], ["B", 0.8484, 0.3524, 0.73], ["O", 0.6949, 0.46, 0.6852], ["O", 0.2497, 0.6832, 0.8129], ["O", 0.6074, 0.8774, 0.8692], ["O", 0.9439, 0.0023, 0.5402], ["B", 0.3131, 0.0068, 0.6182], ["O", 0.8555, 0.9497, 0.6084], ["O", 0.3347, 0.9132, 0.7911], ["O", 0.9261, 0.2998, 0.7534], ["O", 0.3493, 0.9804, 0.9413], ["B", 0.6498, 0.4025, 0.5689], ["Ti", 0.0379, 0.1728, 0.9248], ["O", 0.9662, 0.3536, 0.5059], ["B", 0.0909, 0.8352, 0.6071], ["B", 0.6968, 0.6825, 0.4881], ["O", 0.9257, 0.8069, 0.5561], ["B", 0.8302, 0.0794, 0.7592], ["O", 0.9658, 0.4821, 0.7748], ["B", 0.439, 0.6002, 0.5945], ["O", 0.1682, 0.4986, 0.5148], ["O", 0.3686, 0.4609, 0.5009], ["O", 0.5561, 0.443, 0.7335], ["O", 0.2413, 0.3079, 0.5148], ["O", 0.8757, 0.8653, 0.9905], ["O", 0.8845, 0.3994, 0.6971], ["O", 0.1634, 0.8913, 0.8523], ["Ti", 0.5432, 0.9126, 0.6052], ["B", 0.5822, 0.1419, 0.8098], ["B", 0.5814, 0.9876, 0.8563], ["O", 0.8111, 0.6665, 0.4972], ["B", 0.1483, 0.5688, 0.9183], ["O", 0.4312, 0.4424, 0.9792], ["B", 0.3952, 0.9122, 0.7584], ["B", 0.2048, 0.126, 0.8635], ["B", 0.2778, 0.4228, 0.5239], ["O", 0.4888, 0.6279, 0.5614], ["Ti", 0.9387, 0.6991, 0.5213], ["O", 0.5399, 0.0357, 0.8896], ["O", 0.2251, 0.9853, 0.6419], ["O", 0.6687, 0.7213, 0.4541], ["O", 0.975, 0.0471, 0.4701], ["O", 0.4272, 0.3654, 0.6579], ["O", 0.6165, 0.4788, 0.5425], ["B", 0.2799, 0.7431, 0.5903], ["O", 0.6875, 0.3344, 0.8827], ["O", 0.3932, 0.8512, 0.5007], ["O", 0.074, 0.716, 0.97], ["O", 0.7358, 0.4243, 0.5937], ["O", 0.6607, 0.0101, 0.6099], ["O", 0.8668, 0.5694, 0.8223], ["O", 0.3035, 0.0704, 0.8663], ["B", 0.4231, 0.8958, 0.9521], ["O", 0.8539, 0.798, 0.9274], ["O", 0.7484, 0.9938, 0.5523], ["O", 0.8183, 0.2306, 0.8471], ["O", 0.9832, 0.1505, 0.8212], ["B", 0.8324, 0.6893, 0.9157], ["O", 0.1652, 0.6848, 0.9133], ["O", 0.5513, 0.2047, 0.5141], ["O", 0.8463, 0.0477, 0.7273], ["B", 0.8077, 0.4542, 0.6745], ["O", 0.9647, 0.5688, 0.5485], ["O", 0.8045, 0.1122, 0.7934], ["B", 0.919, 0.937, 0.4693], ["O", 0.4728, 0.9946, 0.7509], ["O", 0.7367, 0.3583, 0.7408], ["O", 0.8089, 0.7705, 0.6355], ["O", 0.2005, 0.5058, 0.9446], ["O", 0.7733, 0.9711, 0.9482], ["O", 0.6366, 0.1269, 0.9927], ["O", 0.7671, 0.3983, 0.9579], ["O", 0.3971, 0.8588, 0.434], ["O", 0.2972, 0.0334, 0.7024], ["O", 0.4537, 0.1697, 0.5708], ["B", 0.1539, 0.5702, 0.4799], ["O", 0.2627, 0.3274, 0.6204], ["O", 0.1943, 0.555, 0.7662], ["O", 0.269, 0.6062, 0.4677], ["O", 0.3029, 0.4279, 0.5632], ["B", 0.7113, 0.7261, 0.6213], ["B", 0.5983, 0.2346, 0.4807], ["B", 0.8347, 0.9815, 0.5269], ["B", 0.3685, 0.541, 0.4739], ["B", 0.4777, 0.1097, 0.75], ["O", 0.1813, 0.7633, 0.6095], ["B", 0.0209, 0.4135, 0.9021], ["O", 0.4892, 0.8913, 0.5582], ["O", 0.068, 0.3088, 0.901], ["O", 0.0508, 0.2329, 0.4604], ["O", 0.5618, 0.4901, 0.9298], ["B", 0.8221, 0.5983, 0.856], ["O", 0.1163, 0.081, 0.4245], ["O", 0.5058, 0.991, 0.463], ["Ti", 0.0414, 0.4414, 0.5407], ["O", 0.3324, 0.2163, 0.4637], ["O", 0.3843, 0.8219, 0.7344], ["O", 0.4287, 0.1718, 0.7214], ["O", 0.4591, 0.5604, 0.4516], ["O", 0.3273, 0.1924, 0.6632], ["O", 0.9881, 0.8375, 0.4863], ["B", 0.5537, 0.9229, 0.9008], ["O", 0.3186, 0.1238, 0.5229], ["B", 0.6349, 0.1766, 0.9581], ["O", 0.3709, 0.3604, 0.421], ["B", 0.758, 0.9865, 0.5907], ["B", 0.1677, 0.6172, 0.7969], ["O", 0.9399, 0.2846, 0.9619], ["O", 0.2351, 0.8463, 0.6895], ["O", 0.1572, 0.8212, 0.45], ["O", 0.061, 0.6199, 0.8126], ["O", 0.839, 0.5054, 0.6423], ["B", 0.3565, 0.1162, 0.5594], ["O", 0.6193, 0.2271, 0.8323], ["O", 0.2935, 0.0563, 0.5842], ["O", 0.2636, 0.6703, 0.7177], ["B", 0.0721, 0.2256, 0.8202], ["B", 0.8881, 0.8494, 0.6255], ["O", 0.706, 0.2164, 0.4701], ["B", 0.8398, 0.8732, 0.9545], ["O", 0.1738, 0.1979, 0.8358], ["O", 0.5518, 0.2533, 0.9518], ["B", 0.9743, 0.3177, 0.4705], ["B", 0.0848, 0.7822, 0.4744], ["O", 0.0734, 0.5132, 0.8945], ["O", 0.523, 0.8726, 0.9334], ["O", 0.0947, 0.5137, 0.4515], ["B", 0.7635, 0.5195, 0.6133], ["O", 0.4185, 0.9663, 0.6288], ["B", 0.8713, 0.3645, 0.9457], ["B", 0.8011, 0.0759, 0.9317], ["O", 0.158, 0.8759, 0.9369], ["O", 0.6054, 0.2965, 0.5708], ["B", 0.3417, 0.2966, 0.6464]]}, "definitions": "The barrier for holes is the channel's valence edge less the insulator's, and that for electrons is the insulator's conduction edge less the channel's. By our own rule, the glass's valence edge passes over one filled level for every 20 anions, which in oxides usually puts it 0.2 to 0.7 eV under the highest, and with nitrogen can put it further. Its conduction edge passes over up to as many empty levels that are spread over fewer than ten atoms.", "run_times": ["r²SCAN and HSE06 on the channel's crystal in our DFT code (8 atoms): 279 s on 16 vCPUs (AMD EPYC).", "melt, quench and vibrations of the glass with PET-MAD, 6 runs (130 atoms): 2,050 to 2,421 s each on 4 vCPUs (Intel Xeon).", "r²SCAN relaxation of the glass in our DFT code, 6 runs (130 atoms): 234 to 874 s each on 16 vCPUs (AMD EPYC).", "levels of the glass in our DFT code, once with HSE06 and twice with dielectric-dependent PBE0, 6 runs (130 atoms): 256 to 439 s each on 16 vCPUs (AMD EPYC).", "melt and quench of the insulator on the channel with PET-MAD, 10 runs (276 atoms): 1,134 to 2,236 s each on 16 vCPUs (AMD EPYC).", "r²SCAN relaxation of the stack in our DFT code, 10 runs (276 atoms): 348 to 703 s each on 16 vCPUs (AMD EPYC, Intel Xeon)."]}